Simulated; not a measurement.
{"formula": "AgTi2Te4", "space_group": "P2/m", "property": "band gap", "method": {"name": "HSE06, without phonons or spin–orbit coupling", "program": "dft", "known_error": "In our tests HSE06 left no gap in two magnets that are measured to have one of about 1 eV or more."}, "notes": ["The calculation keeps the crystal's symmetry, so it could miss a gap that needs orbitals or charges to order, or atoms to pair.", "The remaining notes are on the crystal's structure and ground state.", "r²SCAN+rVV10 can give a metal moments that are too large, or that the real one lacks, and can choose the wrong order."], "caution": "The crystal's structure or ground state is in some doubt; see the notes after the results.", "values": {"band_gap_eV": 0.0, "sizes_of_the_largest_moments_within_atomic_spheres_μB": {"Ti": 0.87}}, "structure": {"cell": {"a": 6.74, "b": 3.917, "c": 6.954, "beta": 90.73}, "sites": [["Ag", "1a", 0, 0, 0], ["Ti", "1c", 0, 0, 0.5], ["Ti", "1h", 0.5, 0.5, 0.5], ["Te", "2m", 0.3382, 0, 0.2612], ["Te", "2n", 0.1752, 0.5, 0.7381]], "relaxed_in": "r²SCAN+rVV10", "starting_structure": "a calculated one from the Alexandria database"}, "ground_state": {"method": "r²SCAN+rVV10", "program": "dft", "energy_above_hull_meV_per_atom": 63, "band_gap_eV": 0.0, "band_gap_with_spin_orbit_eV": 0.0, "magnetic_order": "antiferromagnetic", "kind_of_order_is_decided_in_this_method": false}, "notes_on_the_results": {"notes": ["The remaining notes are on the crystal's structure and ground state.", "The magnetic order is undecided, since the lowest states are too close to rank with confidence."]}, "run_times": {"this_property": ["HSE06 single point with band energies (14 atoms, 40 k-points, bands at 10 k-points, spin-polarised): 2.2 min on 16 vCPUs (AMD EPYC).", "HSE06 single point with band energies (14 atoms, 40 k-points, bands at 10 k-points, spin-polarised): 4.6 min on 32 vCPUs (Intel Xeon).", "PBEsol+U single point, 7 runs (14 atoms, 8 k-points, spin-polarised): 40 s to 3.2 min each on 4 vCPUs (Intel Xeon), summing to 13 min.", "PBEsol+U search for the lowest filling of the orbitals (14 atoms, 8 k-points, spin-polarised, light settings): 6.8 min on 4 vCPUs (Intel Xeon).", "PBEsol+U single point, 2 runs (14 atoms, 8 k-points, spin-polarised): 18 to 32 s each on 4 vCPUs (Intel Xeon).", "Together these used 4.4 vCPU-hours."]}}